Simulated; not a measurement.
{"formula": "TlRa2LaCu2O7", "space_group": "Pmm2", "property": "refractive index and optical absorption", "method": {"name": "r²SCAN by independent particles, moved to HSE06's gap, without excitons, local fields, phonons or spin–orbit coupling", "program": "dft", "known_error": "We have no test on magnets, and in our tests on 54 other crystals with direct gaps over 1.2 eV, it missed the refractive index measured below the gap by 3% on average."}, "notes": ["The onsets share the error of HSE06's gap. In our tests on nine magnetic oxides of copper, HSE06's gap was always wider than the measured one, by 1.4 eV on average.", "The remaining notes are on the crystal's structure and ground state.", "Nearly all the compounds of Ra from which the hull is built are copies of like elements' compounds, so a missing competing phase is likelier than usual.", "r²SCAN can choose the wrong magnetic order, or give one to a crystal that really has none."], "caution": "Some of these results are doubtful; see the notes after them.", "structure": {"cell": {"a": 3.928, "b": 13.079, "c": 3.96}, "sites": [["Tl", "1a", 0, 0, 0], ["Ra", "2h", 0.5, 0.2034, 0.4374], ["La", "1d", 0.5, 0.5, 0.4383], ["Cu", "2g", 0, 0.3683, 0.9377], ["O", "1c", 0.5, 0, 0.3103], ["O", "2g", 0, 0.1596, 0.9206], ["O", "2g", 0, 0.3798, 0.4377], ["O", "2h", 0.5, 0.3805, 0.9389]], "relaxed_in": "r²SCAN", "starting_structure": "a guess, made by putting other elements into another crystal's structure, with its cell estimated from like compounds, by learned potentials and a fit to DFT's volumes"}, "values": {"refractive_index_at_long_wavelengths": 2.33, "electronic_permittivity": 5.43, "refractive_index_at_589_nm": 2.6, "refractive_index_at_589_nm_by_polarisation": {"along a": 2.74, "along b": 2.29, "along c": 2.75}, "birefringence_at_long_wavelengths": 0.251, "birefringence_at_589_nm": 0.461, "abbe_number": null, "onset_of_direct_absorption_at_1_per_μm_eV": 2.29, "onset_above_band_gap_eV": 0.03, "onset_of_direct_absorption_at_10_per_μm_eV": 2.88, "direct_absorption_at_589_nm_per_μm": 0, "efficiency_of_an_ideal_solar_cell_0.5_μm_thick_by_direct_absorption_percent": 15.2}, "ground_state": {"method": "r²SCAN", "program": "dft", "energy_above_hull_meV_per_atom": 0, "magnetic_order": "antiferromagnetic"}, "notes_on_the_results": {"notes": ["Every transition is moved up by 1.71 eV, which makes the least direct gap 2.27 eV, as in HSE06. That is also its band gap, to within 0.02 eV.", "The transition across r²SCAN's least direct gap is forbidden or nearly so: its Kane energy 2|p|²/m is under 0.01 eV. The first transition at that point whose mean Kane energy is 1 eV or more lies 2.20 eV higher.", "Some polarisation reaches 1 per μm at 2.27 eV, and at 2.46 eV all of them do, a spread of 0.19 eV. By axis, it is first reached at 2.46 eV along a, 2.27 eV along b and 2.32 eV along c.", "Up to 9 eV, the mean ε₂, smoothed by 0.1 eV, has peaks of 10 at 3.0 eV and 3.7 at 5.7 eV.", "The mean index rises by 0.3539 from 656 to 486 nm, for an Abbe number of 4.5, which doesn't count, since the crystal absorbs at or near those wavelengths.", "Sunlight (AM1.5G) offers 9.7 mA/cm² above the band gap of 2.26 eV, of which a film 500 nm thick on a mirror, with no reflection at its front, absorbs 8.5. With only the radiative loss of a perfect absorber with that gap, a film's efficiency would be 15.2%. That is as uncertain as the absorption near the edge.", "The shift exceeds the gap that it corrects, so the strength of the absorption near the edge is uncertain. Where that absorption is strong, the index is uncertain too, even at long wavelengths. In a magnet one shift for all transitions is crude, and those within an ion's own shell, which colour many such crystals, are missing. If p, d or f levels of Tl form a band edge, spin–orbit coupling mixes them, which can brighten a weak or forbidden transition, though not one that parity forbids, and can shrink the spread between polarisations. r²SCAN misplaces the f levels of La, so the transitions from or to them are unreliable.", "The remaining notes are on the crystal's structure and ground state.", "The ground state's band edges weren't searched for again with spin–orbit coupling, so its gap with that may be too wide.", "Without a U, the gap in r²SCAN of a compound with moments on an open d shell can be several times too narrow."]}, "run_times": {"this_property": ["HSE06 single point with band energies (26 atoms, 16 k-points, bands at 2 k-points, spin-polarised): 77 s on 32 vCPUs (Intel Xeon).", "r²SCAN single point with independent-particle optics, 2 runs (26 atoms, 100 k-points, spin-polarised): 72 s (1 k-point for the optics, 79 empty bands) and 83 min (128 empty bands, k·p interpolation between the k-points) on 16 vCPUs (Intel Xeon).", "Together these used 23 vCPU-hours."]}}